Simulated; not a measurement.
{"formula": "CsNb6I11", "space_group": "P6_322", "property": "relaxed structure and formation energy", "method": {"name": "r²SCAN+rVV10", "program": "our DFT code", "known_error": "On compounds with a large volume per atom in our tests, it missed measured formation enthalpies by 0.06 eV per atom and volumes by 1.7% on average. Its competing phases and elements may have used any of our builds. Put on one zero, their energies agreed within 0.13 meV per atom in nine of ten, but about one magnetic run in fifty ended in another state."}, "notes": ["A learned potential took the relaxation's first steps, and DFT finished it. No distortion of lower symmetry was looked for, except any that an order of spins or orbitals brings, so the crystal may be unstable against one.", "The values with spin–orbit coupling rest on a further run, with no atom moved and the spins started along c. All the others leave it out. In our tests on six compounds, our DFT code and VASP differed by 0.01 eV per atom on average in the coupling's effect on the formation energy.", "The hull is built from a list of measured and predicted phases of these elements, in the same method. Most of those were relaxed by a learned potential and then loosely by DFT, which in a few left the potential's cell as it was.", "In our tests the cohesive energies of 22 transition metals missed by 0.4 eV per atom on average, and a compound carries its elements' errors in proportion.", "A label such as I1 counts that element's sites, in the structure's order.", "The formation energy is relative to bcc Cs, bcc Nb and solid I₂.", "Our list of phases has no other structure of this formula, so none was compared.", "Without a U, the gap in r²SCAN+rVV10 of a compound with moments on an open d shell can be several times too narrow.", "r²SCAN+rVV10 can choose the wrong magnetic order, or give one to a crystal that really has none."], "caution": "Some of these results are doubtful; see the notes after them.", "values": {"formation_energy_eV_per_atom": -0.724, "energy_above_hull_meV_per_atom": 0, "cohesive_energy_eV_per_atom": 3.91, "band_gap_eV": 0.66, "gap_is_direct": false, "least_direct_gap_eV": 0.68, "density_g_per_cm3": 5.48, "volume_Å3_per_atom": 35.11, "magnetic_order": "antiferromagnetic", "kind_of_order_is_decided_in_this_method": true, "net_moment_μB_per_formula_unit": 0.0, "formation_energy_with_spin_orbit_eV_per_atom": -0.708, "band_gap_with_spin_orbit_eV": 0.61, "dimensions_of_bonding": 3, "is_polar": false, "nearest_neighbours_Å": {"Nb–Nb": 2.77, "Nb–I": 2.88, "Cs–I": 4.06}, "neighbours": {"Cs": "12 I (6 at 4.06 and 6 at 4.34 Å) [distorted CsI₁₂ icosahedron]", "Nb": "4 Nb (2 at 2.77, 1 at 2.79 and 1 at 2.90 Å) and 5 I at 2.88 to 3.00 Å", "I1": "3 Nb at 2.88 Å", "I2": "2 Nb at 3.00 Å (119° apart) and 2 Cs at 4.34 Å", "I3": "3 Nb (1 at 2.89, 1 at 2.92 and 1 at 2.94 Å) and 1 Cs at 4.06 Å"}, "lowest_mixture_of_other_formulas": [{"formula": "Nb3I8", "space_group": "R-3m", "share_of_atoms": 0.764, "formation_energy_eV_per_atom": -0.658, "structure_is_from": "the Materials Project"}, {"formula": "Nb", "share_of_atoms": 0.125}, {"formula": "CsI", "space_group": "Pm-3m", "share_of_atoms": 0.111, "formation_energy_eV_per_atom": -1.802, "structure_is_from": "the Materials Project"}], "energy_above_that_mixture_meV_per_atom": -21}, "measured": ["Measured at an unlisted temperature: a = 11.007 Å and c = 11.894 Å (Imoto and Corbett, Inorganic Chemistry 19, 1241, 1980; COD 4344304). The relaxed volume is 1.3% larger. In the measured cell, the relaxed fractional coordinates put every atom within 0.06 Å of its measured place.", "Measured: volume 34.67 Å³/atom (diffraction)."], "structure": {"cell": {"a": 11.031, "c": 11.993}, "sites": [["Cs", "2b", 0, 0, 0.25], ["Nb", "12i", 0.1912, 0.5187, 0.348], ["I", "4f", "1/3", "2/3", 0.5476], ["I", "6g", 0.715, 0, 0], ["I", "12i", 0.0221, 0.3651, 0.1589]], "relaxed_in": "r²SCAN+rVV10", "before_relaxation": {"source": "a measured one from the Crystallography Open Database", "space_group": "P6_322", "cell": {"a": 11.007, "c": 11.894}, "sites": [["Cs", "2b", 0, 0, 0.25], ["Nb", "12i", 0.1915, 0.5157, 0.349], ["I", "4f", "1/3", "2/3", 0.5477], ["I", "6g", 0.7187, 0, 0], ["I", "12i", 0.022, 0.3704, 0.158]]}}, "notes_on_the_results": {"notes": ["Through its 5 I, Nb shares edges with 4 Nb, and a corner with 1 Nb (Nb–I–Nb 119°). That count leaves out Cs.", "The relaxed crystal is itself among the listed phases, one from the Materials Project, and the Materials Project or the COD lists a sample in its space group.", "In its magnetic order, a distortion strains the crystal by up to 0.3% and shifts atoms by up to 0.04 Å, which is averaged out in the structure that is given.", "The band gap is indirect, from A to Γ. At their nearest, the two edges' k-points lie 0.26 Å⁻¹ apart. The least direct gap lies at A."]}, "run_times": {"relaxation_and_ground_state": ["The learned potential PET-MAD, first guess at the structure, which DFT may not use (36 atoms): 13 s on 4 vCPUs (Intel Xeon).", "Our DFT code, r²SCAN+rVV10 single point, 37 runs (36 atoms): from 12 s (2×2×2 k-mesh, spin-polarised) to 2.4 min (3×3×3 k-mesh, spin-polarised, light settings) on 16 vCPUs, summing to 33 min.", "Our DFT code, r²SCAN+rVV10 relaxation, 15 runs (36 atoms, spin-polarised): from 52 s (36 k-points, 2 steps) to 7.1 min (3×3×3 k-mesh, 7 steps) on 16 vCPUs, summing to 38 min.", "Our DFT code, r²SCAN+rVV10 single point, 13 runs (spin-polarised, light settings): from 2.9 min (36 atoms, 3×3×3 k-mesh) to 42 min (72 atoms, 24 k-points) on 16 vCPUs, summing to 2.0 h.", "Our DFT code, r²SCAN+rVV10 single point with band energies, 3 runs (36 atoms, spin-polarised): from 78 s (16 k-points, bands at 12 k-points) to 4.6 min (36 k-points, bands at 26 k-points) on 16 vCPUs, summing to 8.7 min.", "Our DFT code, r²SCAN+rVV10+SOC single point with band energies (36 atoms, 16 k-points, bands at 12 k-points): 2.4 min on 16 vCPUs (AMD EPYC).", "Together these used 53 vCPU-hours."]}}